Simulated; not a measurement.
{"material": "Bi(0001) on TiN(001) (rock salt structure)", "family": "metal films on conducting carbides and nitrides", "design": {"metal": "Bi(0001)", "substrate": "TiN(001)"}, "interface": "Bi(0001) on TiN(001) (rock salt structure)", "metal_structure": "α-arsenic", "model": "A clean film on a clean face, at 0 K. It is strained to a common cell with at least six of its atoms to a layer, and never to a smaller one or a multiple of that, even where the two lattices match, so it usually meets the face at many different sites. The work of adhesion is the work to part them, or twice the metal's surface energy if that is less. The contact angle follows from it by the Young–Dupré equation.", "method": "r²SCAN+rVV10 with PAW at 450 eV, in the DFT code. The learned potential PET-MAD searched for the face's reconstruction and the film's placing, and DFT relaxed the lowest that it found, with the ceramic's lower half held and the film's outer layers rigid. There is no dipole correction. Each material's crystal and surface energy, and an insulator's band edges, were calculated once beforehand, and aren't among this design's timed runs.", "check_against_measurements": {"summary": "The work of adhesion was compared with published wetting, mostly read at second hand (Samsonov 1980, Xiao 1996, Nicholas 1998, Frage 2002, and others). Nearly all is of liquid drops, whose works were divided by 0.78, the median ratio of the liquids' measured tensions to the calculated surface energies. Only six pairs on these crystals were scored, too few for a verdict. Changes between Ag, Cu, Co and Ni on TiN were 0.89 J/m² off, against 1.68 for predicting none. The one change of substrate was 2.7 J/m² off, against a single doubtful angle for Co on ZrN, so the least change is supported only for a change of metal. On TiN and TiC, Ag, Cu, Co and Sn came out 0.5 to 1.2 J/m² too high. Pairs that reacted in the laboratory or were disputed were left out, though some are allowed here, such as Co on TiC. The angle was not scored, and the height is unchecked. Those six are all on the rock salt structure. Two that were found later, Cu on Mo₂C and Ag on Ti₂SnC, were missed by 0.1 and 0.2 J/m². The second was calculated to wet fully, so its value is just twice silver's surface energy. The other structures are unchecked, as are films of Sb, Bi and compounds.", "properties": {"work of adhesion": {"bar": "missed, with an error in a change of 1.30 J/m² where at most 0.45 was allowed, on 4 independent changes where 8 were needed", "least_change_taken_as_resolved": "1.5 J/m²"}}}, "warnings": ["There is no spin–orbit coupling, which weakens the bonds of metallic bismuth, and lowers the conduction edge of a compound of lead or bismuth."], "work_of_adhesion_J_per_m2": 0.62, "work_to_part_J_per_m2": 0.7, "work_to_part_before_sides_relax_J_per_m2": 0.85, "work_to_part_by_PET_MAD_J_per_m2": 0.31, "given_back_as_sides_relax_J_per_m2": {"film": 0.04, "ceramic": 0.11}, "contact_angle_degrees": 0, "metal_surface_energy_J_per_m2": 0.31, "ceramic_surface_energy_mean_of_both_faces_J_per_m2": 1.86, "first_layer_above_highest_ceramic_atom_angstrom": 2.95, "first_layer_to_nearest_ceramic_atom": {"Bi–Ti": {"least_angstrom": 3.08, "mean_angstrom": 3.19, "film_atoms": 6, "film_atoms_near_the_least": 5, "near_means_within_angstrom": 0.35}, "Bi–N": {"least_angstrom": 3.06, "mean_angstrom": 3.28, "film_atoms": 6, "film_atoms_near_the_least": 5, "near_means_within_angstrom": 0.35}}, "in_the_top_angstrom_of_a_cell_of_the_bare_face": "1 N and 1 Ti", "area_angstrom2": 107.1, "film_principal_strains": [0.0393, -0.0295], "angle_as_laid_between_film_shortest_in_plane_bond_and_face_shortest_repeat_degrees": 0.0, "k_mesh": [3, 2, 1], "crystals": ["Bi is indexed in R-3m, with a = 4.521 Å, c = 12.034 Å, as DFT relaxed it. It started from the Crystallography Open Database's entry 9009658, which PET-MAD relaxed first."], "structure_relaxed_by_PET_MAD": {"cell_angstrom": [[-8.963, 0.0, 0.0], [-2.988, -11.951, 0.0], [0.0, 0.0, 30.349]], "elements": ["Ti", "Ti", "Ti", "Ti", "Ti", "Ti", "Ti", "Ti", "Ti", "Ti", "Ti", "Ti", "N", "N", "N", "N", "N", "N", "N", "N", "N", "N", "N", "N", "Ti", "Ti", "Ti", "Ti", "Ti", "Ti", "Ti", "Ti", "Ti", "Ti", "Ti", "Ti", "N", "N", "N", "N", "N", "N", "N", "N", "N", "N", "N", "N", "Ti", "Ti", "Ti", "Ti", "Ti", "Ti", "Ti", "Ti", "Ti", "Ti", "Ti", "Ti", "N", "N", "N", "N", "N", "N", "N", "N", "N", "N", "N", "N", "Ti", "Ti", "Ti", "Ti", "Ti", "Ti", "Ti", "Ti", "Ti", "Ti", "Ti", "Ti", "N", "N", "N", "N", "N", "N", "N", "N", "N", "N", "N", "N", "Bi", "Bi", "Bi", "Bi", "Bi", "Bi", "Bi", "Bi", "Bi", "Bi", "Bi", "Bi", "Bi", "Bi", "Bi", "Bi", "Bi", "Bi", "Bi", "Bi", "Bi", "Bi", "Bi", "Bi", "Bi", "Bi", "Bi", "Bi", "Bi", "Bi", "Bi", "Bi", "Bi", "Bi", "Bi", "Bi"], "positions_angstrom": [[-7.469, -7.47, 5.66], [-7.469, -4.482, 5.66], [-7.469, -1.494, 5.66], [-4.482, -7.47, 5.66], [-4.482, -4.482, 5.66], [-4.482, -1.494, 5.66], [-7.469, -10.457, 5.66], [-10.457, -7.47, 5.66], [-1.494, -4.482, 5.66], [-1.494, -1.494, 5.66], [-4.482, -10.457, 5.66], [-10.457, -10.457, 5.66], [-8.963, -5.976, 5.5], [-8.963, -2.988, 5.5], [-0.0, -0.0, 5.5], [-5.976, -5.976, 5.5], [-5.976, -2.988, 5.5], [-5.976, -0.0, 5.5], [-8.963, -8.963, 5.5], [-2.988, -5.976, 5.5], [-2.988, -2.988, 5.5], [-2.988, -0.0, 5.5], [-5.976, -8.963, 5.5], [-2.988, -8.963, 5.5], [-8.963, -8.963, 7.657], [-8.963, -5.975, 7.657], [-8.963, -2.988, 7.657], [-5.975, -8.963, 7.657], [-5.975, -5.975, 7.657], [-5.975, -2.988, 7.657], [-5.975, 0.0, 7.657], [-2.988, -8.963, 7.657], [-2.988, -5.975, 7.657], [-2.988, -2.988, 7.657], [-2.988, 0.0, 7.657], [0.0, 0.0, 7.657], [-7.469, -7.469, 7.657], [-7.469, -4.482, 7.657], [-7.469, -1.494, 7.657], [-4.482, -7.469, 7.657], [-4.482, -4.482, 7.657], [-4.482, -1.494, 7.657], [-7.469, -10.457, 7.657], [-10.457, -7.469, 7.657], [-1.494, -4.482, 7.657], [-1.494, -1.494, 7.657], [-4.482, -10.457, 7.657], [-10.457, -10.457, 7.657], [-7.473, -7.453, 9.769], [-7.468, -4.494, 9.765], [-7.467, -1.495, 9.734], [-4.48, -7.463, 9.762], [-4.48, -4.48, 9.762], [-4.479, -1.5, 9.743], [-7.47, -10.447, 9.74], [-10.455, -7.473, 9.768], [-1.498, -4.478, 9.758], [-1.496, -1.499, 9.744], [-4.477, -10.446, 9.742], [-10.456, -10.439, 9.752], [-8.966, -5.974, 9.817], [-8.959, -2.992, 9.79], [0.003, 0.004, 9.781], [-5.971, -5.973, 9.818], [-5.974, -2.992, 9.793], [-5.972, 0.004, 9.779], [-8.957, -8.957, 9.807], [-2.984, -5.976, 9.803], [-2.986, -2.986, 9.806], [-2.984, -0.001, 9.78], [-5.974, -8.955, 9.791], [-2.986, -8.96, 9.81], [-8.95, -8.968, 11.833], [-8.975, -5.97, 11.85], [-8.958, -2.984, 11.788], [-5.974, -8.961, 11.786], [-5.971, -5.971, 11.866], [-5.976, -2.986, 11.794], [-5.975, 0.001, 11.768], [-2.989, -8.973, 11.85], [-2.989, -5.977, 11.804], [-2.986, -2.974, 11.839], [-2.985, 0.003, 11.774], [0.004, -0.0, 11.771], [-7.466, -7.466, 11.945], [-7.472, -4.469, 11.941], [-7.465, -1.482, 11.875], [-4.476, -7.473, 11.932], [-4.471, -4.465, 11.934], [-4.494, -1.48, 11.906], [-7.454, -10.47, 11.892], [-10.461, -7.478, 11.942], [-1.501, -4.463, 11.923], [-1.476, -1.48, 11.908], [-4.494, -10.471, 11.898], [-10.447, -10.467, 11.92], [-3.053, -2.041, 14.995], [-5.601, -5.818, 15.076], [-8.163, -9.63, 15.04], [-7.567, -1.765, 15.095], [-9.84, -5.746, 15.1], [-3.452, -9.638, 14.995], [-5.842, -11.151, 16.327], [-5.365, -3.173, 16.644], [-7.773, -7.154, 16.788], [-10.329, -11.063, 16.681], [-9.787, -3.138, 16.719], [-3.273, -7.055, 16.592], [-0.466, -0.559, 19.225], [-2.956, -4.542, 19.225], [-5.446, -8.526, 19.225], [-4.948, -0.559, 19.225], [-7.437, -4.542, 19.225], [-9.927, -8.526, 19.225], [-2.79, -1.887, 20.838], [-5.28, -5.87, 20.838], [-7.769, -9.854, 20.838], [-7.271, -1.887, 20.838], [-9.761, -5.87, 20.838], [-3.288, -9.854, 20.838], [-5.612, -11.182, 23.236], [-5.114, -3.214, 23.236], [-7.603, -7.198, 23.236], [-10.093, -11.182, 23.236], [-9.595, -3.214, 23.236], [-3.122, -7.198, 23.236], [-0.466, -0.559, 24.849], [-2.956, -4.542, 24.849], [-5.446, -8.526, 24.849], [-4.948, -0.559, 24.849], [-7.437, -4.542, 24.849], [-9.927, -8.526, 24.849]]}, "structure_relaxed_by_DFT": {"cell_angstrom": [[-8.963, 0.0, 0.0], [-2.988, -11.951, 0.0], [0.0, 0.0, 30.349]], "elements": ["Ti", "Ti", "Ti", "Ti", "Ti", "Ti", "Ti", "Ti", "Ti", "Ti", "Ti", "Ti", "N", "N", "N", "N", "N", "N", "N", "N", "N", "N", "N", "N", "Ti", "Ti", "Ti", "Ti", "Ti", "Ti", "Ti", "Ti", "Ti", "Ti", "Ti", "Ti", "N", "N", "N", "N", "N", "N", "N", "N", "N", "N", "N", "N", "Ti", "Ti", "Ti", "Ti", "Ti", "Ti", "Ti", "Ti", "Ti", "Ti", "Ti", "Ti", "N", "N", "N", "N", "N", "N", "N", "N", "N", "N", "N", "N", "Ti", "Ti", "Ti", "Ti", "Ti", "Ti", "Ti", "Ti", "Ti", "Ti", "Ti", "Ti", "N", "N", "N", "N", "N", "N", "N", "N", "N", "N", "N", "N", "Bi", "Bi", "Bi", "Bi", "Bi", "Bi", "Bi", "Bi", "Bi", "Bi", "Bi", "Bi", "Bi", "Bi", "Bi", "Bi", "Bi", "Bi", "Bi", "Bi", "Bi", "Bi", "Bi", "Bi", "Bi", "Bi", "Bi", "Bi", "Bi", "Bi", "Bi", "Bi", "Bi", "Bi", "Bi", "Bi"], "positions_angstrom": [[-7.469, -7.47, 5.66], [-7.469, -4.482, 5.66], [-7.469, -1.494, 5.66], [-4.482, -7.47, 5.66], [-4.482, -4.482, 5.66], [-4.482, -1.494, 5.66], [-7.469, -10.457, 5.66], [-10.457, -7.47, 5.66], [-1.494, -4.482, 5.66], [-1.494, -1.494, 5.66], [-4.482, -10.457, 5.66], [-10.457, -10.457, 5.66], [-8.963, -5.976, 5.5], [-8.963, -2.988, 5.5], [-0.0, -0.0, 5.5], [-5.976, -5.976, 5.5], [-5.976, -2.988, 5.5], [-5.976, -0.0, 5.5], [-8.963, -8.963, 5.5], [-2.988, -5.976, 5.5], [-2.988, -2.988, 5.5], [-2.988, -0.0, 5.5], [-5.976, -8.963, 5.5], [-2.988, -8.963, 5.5], [-8.963, -8.963, 7.657], [-8.963, -5.975, 7.657], [-8.963, -2.988, 7.657], [-5.975, -8.963, 7.657], [-5.975, -5.975, 7.657], [-5.975, -2.988, 7.657], [-5.975, 0.0, 7.657], [-2.988, -8.963, 7.657], [-2.988, -5.975, 7.657], [-2.988, -2.988, 7.657], [-2.988, 0.0, 7.657], [0.0, 0.0, 7.657], [-7.469, -7.469, 7.657], [-7.469, -4.482, 7.657], [-7.469, -1.494, 7.657], [-4.482, -7.469, 7.657], [-4.482, -4.482, 7.657], [-4.482, -1.494, 7.657], [-7.469, -10.457, 7.657], [-10.457, -7.469, 7.657], [-1.494, -4.482, 7.657], [-1.494, -1.494, 7.657], [-4.482, -10.457, 7.657], [-10.457, -10.457, 7.657], [-7.476, -7.457, 9.779], [-7.468, -4.499, 9.772], [-7.469, -1.498, 9.745], [-4.479, -7.465, 9.774], [-4.483, -4.478, 9.775], [-4.473, -1.506, 9.753], [-7.472, -10.447, 9.754], [-10.45, -7.476, 9.782], [-1.495, -4.481, 9.773], [-1.502, -1.504, 9.754], [-4.474, -10.449, 9.755], [-10.456, -10.434, 9.757], [-8.968, -5.974, 9.804], [-8.963, -2.991, 9.796], [0.0, 0.001, 9.788], [-5.973, -5.975, 9.799], [-5.977, -2.99, 9.797], [-5.975, 0.002, 9.788], [-8.959, -8.958, 9.802], [-2.987, -5.976, 9.808], [-2.988, -2.991, 9.792], [-2.988, 0.003, 9.791], [-5.975, -8.957, 9.8], [-2.988, -8.958, 9.797], [-8.95, -8.969, 11.858], [-8.971, -5.97, 11.867], [-8.957, -2.982, 11.807], [-5.973, -8.958, 11.802], [-5.973, -5.969, 11.869], [-5.982, -2.982, 11.81], [-5.977, -0.001, 11.781], [-2.983, -8.975, 11.859], [-2.99, -5.977, 11.822], [-2.988, -2.976, 11.856], [-2.985, 0.002, 11.793], [0.002, -0.001, 11.784], [-7.466, -7.468, 11.912], [-7.471, -4.471, 11.902], [-7.47, -1.479, 11.834], [-4.475, -7.473, 11.9], [-4.477, -4.468, 11.901], [-4.498, -1.482, 11.876], [-7.451, -10.475, 11.855], [-10.464, -7.476, 11.902], [-1.499, -4.464, 11.889], [-1.476, -1.481, 11.878], [-4.497, -10.471, 11.866], [-10.448, -10.472, 11.884], [-3.051, -2.109, 14.819], [-5.603, -5.883, 14.923], [-8.171, -9.677, 14.838], [-7.479, -1.859, 14.874], [-9.806, -5.797, 14.904], [-3.4, -9.703, 14.829], [-5.818, -11.212, 16.045], [-5.336, -3.286, 16.502], [-7.763, -7.228, 16.609], [-10.279, -11.161, 16.49], [-9.723, -3.197, 16.496], [-3.225, -7.099, 16.389], [-0.502, -0.552, 18.858], [-2.992, -4.536, 18.858], [-5.482, -8.52, 18.858], [-4.984, -0.552, 18.858], [-7.474, -4.536, 18.858], [-9.963, -8.52, 18.858], [-2.826, -1.88, 20.471], [-5.316, -5.864, 20.471], [-7.806, -9.847, 20.471], [-7.308, -1.88, 20.471], [-9.797, -5.864, 20.471], [-3.324, -9.847, 20.471], [-5.648, -11.175, 22.869], [-5.15, -3.208, 22.869], [-7.64, -7.192, 22.869], [-10.129, -11.175, 22.869], [-9.631, -3.208, 22.869], [-3.158, -7.192, 22.869], [-0.502, -0.552, 24.482], [-2.992, -4.536, 24.482], [-5.482, -8.52, 24.482], [-4.984, -0.552, 24.482], [-7.474, -4.536, 24.482], [-9.963, -8.52, 24.482]]}, "work_of_adhesion_is_capped": "The calculated work to part is larger than the metal's own work of cohesion, so the work of adhesion is the latter. The work to part is the interface's, and a margin of under about 0.1 J/m² doesn't settle which would break first.", "run_times": ["search of a film's placings with PET-MAD (132 atoms): 48 s on 16 vCPUs (Intel Xeon).", "r²SCAN+rVV10 relaxation of a slab, 5 runs (36 to 132 atoms): 25 to 229 s each on 16 vCPUs (AMD EPYC)."]}